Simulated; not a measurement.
{"film": "amorphous In–Ga–Zn oxide (In:Ga:Zn = 4:1:1)", "defect": "one added H", "method": "Plane-wave PAW DFT in VASP 6.6.1, with the potentials In_d, Ga_d_GW, Zn, O and H, at 450 eV, in a periodic amorphous cell of about 72 metal atoms, made self-consistent at the one k-point (¼, ¼, ¼). Each run begins with a rough one in PBEsol, which in a charged cell gives a BRMIX warning, as it starts from neutral atoms. Every run is a single point at a structure that r²SCAN relaxed in our DFT code, in a cell that a learned potential had quenched. A defect's structure is a minimum from a search about one site. It needn't be the lowest there, nor its charge the stable one. The cell has one defect for about 100 O, and a uniform background cancels any charge. Its O are matched to the perfect film's by the least movement, which also names any vacant site, and a distance from the defect is from the nearest of that site and its H. r²SCAN and LAK are meta-GGAs, and HSE06 is a screened hybrid. A quadrupole coupling, as NMR sees it, is C_Q = eQV_zz/h, where V_zz is the largest principal value in size of the electric field gradient at the nucleus, with the atoms at rest and no spin. η is that tensor's asymmetry, from 0 to 1, and near 1 the sign of C_Q means little. Q is 2.85783 for ²H, −25.58 for ¹⁷O, 772 for ¹¹⁵In, 107 for ⁷¹Ga and 122 for ⁶⁷Zn, in mb (Pyykkö, Mol. Phys. 116, 1328, 2018), the last good to 8%. The cores are frozen, so their polarisation is left out. The atoms described are any H, any hydroxyl's O, the nearest metal to any H on metal and, where electrons are trapped, the nearby metal or pair of metals whose spheres gain most s electrons in r²SCAN. Beside an H, those must also match the metals that hold the electrons in our DFT code. If that leaves no O or no metal, the most changed one is added, which is that within 4 Å whose 1s level the defect moves most, up or down. In, Ga and Zn count as bonded to O within 2.65, 2.35 and 2.5 Å, and to H within 2.45, 2.2 and 2.25, and H to O within 1.3.", "film's_making": "The film is modelled by 7 cubic, periodic and stoichiometric cells of 174 atoms, with no surface and no hydrogen of their own. A learned potential cooled each from a melt, at 10 K/ps from 1,900 to 700 K, at no pressure. 1 more of this film's cells was dropped for beginning to crystallise. r²SCAN relaxed the cells to zero pressure, though a cube keeps a shear stress of about 1 GPa, and aged them: it put a vacancy (neutral, and +2) or a proton at each O, or a hydride beside each metal atom, relaxed, undid that and relaxed again, and kept any form that was over 0.04 eV lower with no O–O or metal–metal bond. A wider search can still find lower ones. A sputtered or ALD film isn't made so, and its structure may differ.", "known_errors": "Against PySCF's r²SCAN with all electrons in 11 small molecules, the gradients at In, Ga and Zn were on average 10 to 12% too small with the usual potentials, and 2 to 4% with semicore ones, which free the next s and p shells. With either they were about 4% too small at O, and 3% too large at H. In four cells of amorphous InGaZnO₄, semicore potentials raised In's by 10%, Ga's by 9% and Zn's by 4%. No value here is corrected for that. In five defects' cells with the usual potentials, a cutoff of 600 eV or four k-points moved an element's in r²SCAN by under 1% on average. No larger cell was tried, and no second code has repeated a film.", "lab_check": "Against seven measured couplings of Zn, Ga and O in crystalline oxides and hydroxides, r²SCAN's median miss was 20%, which misses our bar of 15%, LAK's 20% and HSE06's 18%. r²SCAN's were 20 to 26% too small at three Ga, 43% at the one Zn, and up to 17% too large at three O. With semicore potentials, which we tried afterwards, its median miss was 18%. We found none at In or H, or in a film.", "series": "Quadrupole couplings: added H atoms in amorphous In–Ga–Zn oxide (In:Ga:Zn = 4:1:1)", "cell": {"name": "cell 1, site 134", "atoms_with_no_defect": "In48 Ga12 Zn12 O102", "side_Å": 13.16, "film's_density_g/cm³": 6.37}, "charge": "+1", "hydrogen_is": "a hydroxyl", "atoms_within_4_Å_of_the_defect_or_described_below,_by_their_numbers_in_this_cell,_xyz_in_Å": "H 174: 0.00 0.00 0.00; O 120: 0.39 0.71 0.56; O 143: -1.15 -1.30 -0.89; O 82: 1.43 -1.77 0.53; O 106: -0.51 1.77 -1.78; In 18: 1.81 -0.03 1.95; In 19: 1.20 2.35 -0.66; In 20: -2.73 -0.68 0.40; O 167: -2.01 0.23 2.22; In 4: -0.89 2.09 2.02; In 14: 0.01 -3.10 -0.42; In 17: 2.83 -1.04 -0.87; O 81: 2.75 1.09 -1.59; O 134: 0.33 0.84 3.39; O 138: 0.62 3.26 1.25; In 23: -2.36 2.53 -1.17; O 123: -0.53 -1.98 3.18; O 124: -3.62 0.88 -0.64; O 96: 3.70 -0.07 0.80; O 165: -2.25 3.11 0.85; In 12: -1.88 -2.11 -2.77", "about_this_form": ["This form is a minimum in r²SCAN, but not in HSE06. Relaxing it in HSE06 in our DFT code led to another structure, with a move of 0.8 Å and a formation energy about 0.1 eV lower. All values here, HSE06's included, are at r²SCAN's structure.", "The film doesn't go back once this defect is undone, so its changes include a lasting rearrangement."], "nuclei": [{"nucleus": "²H of atom 174", "is": "a hydroxyl's H", "neighbours_(and_how_many_O_each_metal_has)": "nearest O at 0.984 and 1.95 Å; its O has In at 2.12 Å (6 O), In at 2.20 Å (6 O), In at 2.38 Å (6 O)", "C_Q_MHz": {"r²SCAN": 0.236, "LAK": 0.234, "HSE06": 0.237}, "η": {"r²SCAN": 0.03, "LAK": 0.03, "HSE06": 0.03}}, {"nucleus": "¹⁷O of atom 120", "is": "a hydroxyl's O", "neighbours_(and_how_many_O_each_metal_has)": "In at 2.12 Å (6 O), In at 2.20 Å (6 O), In at 2.38 Å (6 O); H at 0.984 Å", "from_the_defect_Å": 0.98, "in_the_perfect_film": "In at 2.06 Å (5 O), In at 2.07 Å (6 O), In at 2.13 Å (6 O)", "moved_from_there_Å": 0.47, "in_the_perfect_film_in_r²SCAN": {"C_Q_MHz": 4.07, "η": 0.18}, "C_Q_MHz": {"r²SCAN": -5.54, "LAK": -5.77, "HSE06": -5.55}, "η": {"r²SCAN": 0.2, "LAK": 0.17, "HSE06": 0.21}}, {"nucleus": "¹¹⁵In of atom 20", "is": "the most changed metal within 4 Å", "neighbours": "O at 2.07, 2.07, 2.13, 2.16 and 2.42 Å; nearest metal In at 3.31 Å", "from_the_defect_Å": 2.84, "in_the_perfect_film": "O at 2.04, 2.09, 2.11 and 2.13 Å; nearest metal In at 3.44 Å", "moved_from_there_Å": 0.54, "in_the_perfect_film_in_r²SCAN": {"C_Q_MHz": -256, "η": 0.79}, "C_Q_MHz": {"r²SCAN": 206, "LAK": 203, "HSE06": 215}, "η": {"r²SCAN": 0.87, "LAK": 0.89, "HSE06": 0.84}}], "other_atoms_within_4_Å": {"columns": "the atom (and its neighbours), its distance from the defect in Å, C_Q in MHz in the perfect film in r²SCAN, the same here in r²SCAN, LAK and HSE06, and η here in r²SCAN", "rows": ["O 143 (In3) 1.95 5.31 4.30 4.06 4.46 0.65", "O 82 (In4) 2.34 2.76 3.20 3.09 3.26 0.27", "O 106 (In3) 2.56 4.76 4.89 4.44 5.22 0.51", "In 18 (6 O) 2.66 -202 146 142 152 0.69", "In 19 (6 O, was 5 O) 2.72 229 -101 -100 -104 0.96", "O 167 (In3Ga) 3.01 3.49 3.17 3.00 3.33 0.49", "In 4 (6 O) 3.04 120 267 266 279 0.25", "In 14 (6 O) 3.13 160 171 170 178 0.84", "In 17 (5 O) 3.14 -329 -352 -349 -373 0.91", "O 81 (In3Zn) 3.36 1.50 -1.20 -1.14 -1.19 0.72", "O 134 (In2Ga2) 3.51 -2.44 -1.87 -1.80 -1.90 0.57", "O 138 (In3, was In2Ga) 3.55 3.94 4.33 3.96 4.59 0.37", "In 23 (5 O) 3.65 230 211 209 221 0.44", "O 123 (In2Ga) 3.78 3.84 3.98 3.64 4.22 0.40", "O 124 (In4) 3.78 -1.53 -1.24 -1.13 -1.34 0.58", "O 96 (In3Ga) 3.79 -1.76 -2.27 -2.18 -2.33 0.50", "O 165 (In3) 3.93 5.46 5.54 5.19 5.78 0.29", "In 12 (5 O) 3.96 212 208 205 217 0.52"]}, "run_times": ["r²SCAN ground state, with core levels and field gradients, in VASP, 2 runs (174 to 175 atoms): 475 to 619 s each on 16 vCPUs (Intel Xeon).", "LAK ground state, with core levels and field gradients, in VASP (175 atoms): 769 s on 16 vCPUs (Intel Xeon).", "HSE06 ground state, with core levels and field gradients, in VASP (175 atoms): 3,131 s on 16 vCPUs (AMD EPYC)."]}